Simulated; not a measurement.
{"formula": "BaTi(PO4)2", "space_group": "C2/m", "property": "orbital make-up of the electronic states", "method": {"name": "r²SCAN, with Löwdin's projections of the states", "program": "our DFT code", "known_error": "In our tests on 61 crystals, our DFT code and VASP agreed within 0.05 eV on a centre and 1 point on a share nine times in ten, but another choice of orbitals often changes a share by 10 to 60% of itself, and typically moves a centre by 0.1 eV, or by 0.3 for an early metal's d and 0.7 for a metal's p."}, "notes": ["Our DFT code projects the states on free atoms' orbitals, made orthogonal by Löwdin's method, and our own script averages over energy, so counts and shares are approximate.", "A shell's centre is the mean energy of the middle 80% of its filled states, over all its element's atoms, and its marks are the means around their 10% and 90% points. Its count includes its share of the bonds, so a formally empty shell has one too.", "What a shell has below the lowest energy that is counted, as in the 2s bands of N, O and F, is left out, so its count can be short.", "Energies are from the valence-band top, and states are counted down to −12 eV, or −17 for Ba 5p. A shell may have gaps between its marks, so its centre is a mean and needn't be a level. Weight in a distant band can pull a mark far out, and the centre too.", "The shares of the highest filled and the lowest empty state are means over any states that are degenerate with them. Those within 0.3 eV can differ, since a flatter band nearby can outweigh that state.", "The rest of the states lies in shells that aren't named, such as most elements' outer s, or in no orbital, as between the atoms. Most metals' empty p shells aren't projected on, so their neighbours' counts and shares take in part of that weight.", "The empty d shell of Ba is projected on for the shares, and not for the counts.", "The d shell of Ba is wide enough to take in part of the neighbours' states, so its weight in the filled states can be too high.", "These states are calculated without spin–orbit coupling, which would split Ba 5p.", "The remaining notes are on the crystal's structure and ground state.", "In a wide-gap oxide of Ti, V, Nb, Ta, Mo or W, the gap in r²SCAN is typically 0 to 15% below the measured edge of absorption, by our tests."], "values": {"filled_shells": {"Ba 5p": {"electrons_per_atom": 6.0, "centre_eV": -10.16, "lower_mark_eV": -10.3, "upper_mark_eV": -9.3}, "Ti 3d": {"electrons_per_atom": 1.9, "centre_eV": -3.89, "lower_mark_eV": -7.2, "upper_mark_eV": -1.1}, "P 3p": {"electrons_per_atom": 1.0, "centre_eV": -4.9, "lower_mark_eV": -6.2, "upper_mark_eV": -2.2}, "O 2p": {"electrons_per_atom": 5.0, "centre_eV": -2.66, "lower_mark_eV": -6.2, "upper_mark_eV": -0.5}}, "shares_within_0.3_eV_of_the_valence_band_top_percent": {"O 2p": 98, "Ba 5d": 1, "the rest": 1}, "shares_within_0.3_eV_of_the_conduction_band_bottom_percent": {"Ti 3d": 84, "O 2p": 10, "P 3p": 2, "the rest": 4}, "shares_of_the_highest_filled_state_percent": {"O 2p": 99, "the rest": 1}, "shares_of_the_lowest_empty_state_percent": {"Ti 3d": 87, "O 2p": 6, "P 3p": 4, "the rest": 4}}, "structure": {"cell": {"a": 8.294, "b": 5.205, "c": 7.739, "beta": 94.32}, "sites": [["Ba", "2a", 0, 0, 0], ["Ti", "2c", 0, 0, 0.5], ["P", "4i", 0.3655, 0, 0.7081], ["O", "4i", 0.2233, 0, 0.5696], ["O", "4i", 0.3158, 0, 0.8922], ["O", "8j", 0.03, 0.2591, 0.3204]], "relaxed_in": "r²SCAN", "starting_structure": "a calculated one from the Materials Project"}, "ground_state": {"method": "r²SCAN", "program": "our DFT code", "energy_above_hull_meV_per_atom": 0, "magnetic_order": "none"}, "notes_on_the_results": {"notes": ["The highest energy at which Ba 5p holds most of the states is −10.05 eV, and the next band begins 1.60 eV above that."]}, "run_times": {"this_property": ["Our DFT code, r²SCAN single point with density of states, 2 runs (12 atoms, 144 k-points, 1,183-point k-mesh for the density of states): 17 to 19 s each on 16 vCPUs (AMD EPYC).", "Of these, the runs added for the analysis of the shells (methods run: r²SCAN) used 5.1 vCPU-minutes.", "Of these, the runs added for the analysis of the band edges (methods run: r²SCAN) used 4.5 vCPU-minutes.", "A calculation may also rest on runs that weren't added for it."]}}